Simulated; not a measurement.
{"series": "Capture at the levels of Sr_Hf in monoclinic HfO₂", "what_changes": "the charge", "about": "These values are gathered from the members' own records, and the series may have further members that aren't given here. A pair of members is compared in the methods that have both. The methods disagree on it if two put it in opposite orders, each by more than any stated margin, and it's otherwise too close to tell if one is within that margin. Signs are counted likewise. A percentage is null where the mean size is within the margin. Agreement between methods doesn't show that they're right.", "quantities": [{"quantity": "the level above the valence band, in eV", "methods_and_checks": ["DFT, in supercells of 120 to 224 sites, with the screened hybrid HSE06, r²SCAN with 1/ε∞ of exact exchange (DD-r²SCAN), the middle-range hybrid HISS and plain r²SCAN. Each has its own band edges and its own curves, along the line between the two charges' minima. A small v is a vacancy. HSE06's levels passed their lab check, missing 55 measured ones, mostly in Si, Ge and GaN, by 0.13 eV on average (10% of the gap), while HISS's and r²SCAN's failed it. HSE06's differences within a host missed by 0.14 eV, nearly their own mean size, its only three in oxides were about 0.4 eV too shallow, and no gate oxide or silicon nitride was checked."], "members": [{"member": "(+1/0)", "note": "Its own record has further notes.", "HSE06": 0.66, "DD-r²SCAN": 1.12, "HISS": 1.15, "r²SCAN": 0.06}, {"member": "(-1/-2)", "note": "-1 is never the stable charge.", "HSE06": 1.11, "DD-r²SCAN": 1.56, "HISS": 1.57, "r²SCAN": 0.45}], "agreement": {"margin": 0.03, "all methods": {"on_each_member's_sign": {"disagree": 0}, "on_each_pair's_order": {"disagree": 0}}, "DD-r²SCAN against HSE06": {"on_each_member's_sign": {"disagree": 0}, "on_each_pair's_order": {"disagree": 0}, "mean_difference": 0.455, "mean_absolute_difference_as_percent_of_the_mean_size": 51.4, "mean_absolute_difference_in_changes_between_members_as_percent_of_their_mean_size": 2.2}, "HISS against HSE06": {"on_each_member's_sign": {"disagree": 0}, "on_each_pair's_order": {"disagree": 0}, "mean_difference": 0.475, "mean_absolute_difference_as_percent_of_the_mean_size": 53.7, "mean_absolute_difference_in_changes_between_members_as_percent_of_their_mean_size": 6.7}, "r²SCAN against HSE06": {"on_each_member's_sign": {"disagree": 0}, "on_each_pair's_order": {"disagree": 0}, "mean_difference": -0.63, "mean_absolute_difference_as_percent_of_the_mean_size": 71.2, "mean_absolute_difference_in_changes_between_members_as_percent_of_their_mean_size": 13.3}}}, {"quantity": "the mean of the two charges' relaxation energies, in eV", "methods_and_checks": ["DFT, in supercells of 120 to 224 sites, with the screened hybrid HSE06, r²SCAN with 1/ε∞ of exact exchange (DD-r²SCAN), the middle-range hybrid HISS and plain r²SCAN. Each has its own band edges and its own curves, along the line between the two charges' minima. A small v is a vacancy. These missed their lab check: 20 in HSE06, mostly in GaN, were too large by 0.17 eV on average (53% of their mean), as an offset and not a factor, though changes within a host were good to 28%."], "members": [{"member": "(+1/0)", "note": "Its own record has further notes. HSE06's, DD-r²SCAN's and r²SCAN's rest on an extended curve.", "HSE06": 1.31, "DD-r²SCAN": 1.38, "HISS": 1.45}, {"member": "(-1/-2)", "note": "-1 is never the stable charge. HSE06's, DD-r²SCAN's and r²SCAN's rest on an extended curve.", "HSE06": 1.46, "DD-r²SCAN": 1.53, "HISS": 1.6}]}, {"quantity": "the classical barrier to capturing an electron, in eV, where the level is in the gap and the curves give one under 2.5", "methods_and_checks": ["DFT, in supercells of 120 to 224 sites, with the screened hybrid HSE06, r²SCAN with 1/ε∞ of exact exchange (DD-r²SCAN), the middle-range hybrid HISS and plain r²SCAN. Each has its own band edges and its own curves, along the line between the two charges' minima. A small v is a vacancy. These missed their lab check: half of 16 in HSE06 were 0.12 to 2.3 eV where the measured activation energy is under 0.09, so a high one doesn't show that the real capture is slow."], "members": [{"member": "(+1/0)", "note": "Its own record has further notes. r²SCAN's rests on an extended curve."}, {"member": "(-1/-2)", "note": "-1 is never the stable charge."}]}, {"quantity": "the classical barrier to capturing a hole, in eV, where the level is in the gap and the curves give one under 2.5", "methods_and_checks": ["DFT, in supercells of 120 to 224 sites, with the screened hybrid HSE06, r²SCAN with 1/ε∞ of exact exchange (DD-r²SCAN), the middle-range hybrid HISS and plain r²SCAN. Each has its own band edges and its own curves, along the line between the two charges' minima. A small v is a vacancy. These missed their lab check: half of 16 in HSE06 were 0.12 to 2.3 eV where the measured activation energy is under 0.09, so a high one doesn't show that the real capture is slow."], "members": [{"member": "(+1/0)", "note": "Its own record has further notes. HSE06's, DD-r²SCAN's and r²SCAN's rest on an extended curve.", "HSE06": 0.06, "DD-r²SCAN": 0.01, "HISS": 0.01}, {"member": "(-1/-2)", "note": "-1 is never the stable charge. HSE06's, DD-r²SCAN's, HISS's and r²SCAN's rest on an extended curve.", "HSE06": 0.01, "DD-r²SCAN": 0.01, "HISS": 0.0, "r²SCAN": 0.07}]}]}